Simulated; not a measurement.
{"formula": "CaPdF6", "space_group": "R-3", "property": "Bader charges", "method": {"name": "r²SCAN, with Bader's analysis of the density", "program": "our DFT code", "known_error": "In our tests on over 100 crystals, our DFT code's and VASP's mean charges of an element differed by 0.01 e in the median, and by about 0.3 e at most, in perchlorates, where our DFT code's match a calculation with all the electrons."}, "notes": ["A Bader charge is not an oxidation state: in a salt it's usually smaller, and in an alloy it also counts how the atoms share the space.", "Our own script averages the atoms' charges, and gives any maximum of the density on a bond between two like atoms of a non-metal or metalloid to those atoms.", "The remaining notes are on the crystal's structure and ground state.", "In our tests on compounds of Rh, Ir, Pd, Pt or Au with oxygen or a halogen, the gap in r²SCAN was typically 30 to 50% narrower than HSE06's, which may itself be too wide."], "values": {"mean_charges_e": {"Ca": 1.72, "Pd": 1.94, "F": -0.61}, "mean_basin_volumes_Å3": {"Ca": 12.1, "Pd": 10.3, "F": 15.2}}, "structure": {"cell": {"a": 5.187, "c": 14.651}, "sites": [["Ca", "3a", 0, 0, 0], ["Pd", "3b", 0, 0, 0.5], ["F", "18f", 0.0375, 0.3656, 0.2433]], "relaxed_in": "r²SCAN", "starting_structure": "a measured one from the Crystallography Open Database"}, "ground_state": {"method": "r²SCAN", "program": "our DFT code", "energy_above_hull_meV_per_atom": 0, "magnetic_order": "none"}, "run_times": {"this_property": ["Our DFT code, r²SCAN single point with Bader charges (8 atoms, 7×7×7 k-mesh): 6 s on 4 vCPUs (AMD EPYC)."]}}